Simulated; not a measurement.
{"formula": "C12H8ClNO5S", "space_group": "P-1", "property": "effective masses", "method": {"name": "r²SCAN+rVV10 without spin–orbit coupling or phonons, as the bare bands' conductivity masses, averaged over each edge's carriers at 300 K", "program": "The DFT code and BoltzTraP2 26.3.1"}, "notes": ["A carrier's mass is the harmonic mean over directions.", "The distance to the next band is the least at one k-point, among the states within 0.1 eV of the edge.", "A density-of-states mass gives the effective density of states at 300 K, and can lie under the conductivity mass where a band isn't parabolic.", "Values are capped at 50 mₑ. A heavier mass is only rough, and the interpolation's noise can make it far too light.", "The remaining notes are on the crystal's structure and ground state.", "In a crystal of molecules, the gap in r²SCAN+rVV10 was typically 35 to 45% narrower than by G₀W₀ in our tests."], "values": {"electron_mass_mₑ": 5.7, "electron_masses_by_direction_mₑ": {"along a": 2.0, "at 11° from the normal to the ab plane": "over 50", "at 16° from b": "over 50"}, "electron_density_of_states_mass_mₑ": 8.0, "effective_density_of_conduction_states_at_300_K_per_cm3": 5.6e+20, "conduction_bottom_at": "Γ", "distance_to_the_next_conduction_band_eV": 0.07, "hole_mass_mₑ": 8.3, "hole_masses_by_direction_mₑ": {"at 13° from b": 4.4, "at 14° from the normal to the bc plane": 7.8, "normal to the ab plane": "over 50"}, "hole_density_of_states_mass_mₑ": 6.1, "effective_density_of_valence_states_at_300_K_per_cm3": 3.8e+20, "valence_top_at": "Γ", "distance_to_the_next_valence_band_eV": 0.24}, "structure": {"cell": {"a": 7.387, "b": 8.374, "c": 10.746, "alpha": 68.02, "beta": 82.31, "gamma": 78.28}, "sites": [["C", "2i", -0.0005, 0.4617, 0.3516], ["C", "2i", 0.0388, 0.8062, 0.6741], ["C", "2i", 0.1082, 0.6405, 0.6726], ["C", "2i", 0.1451, 0.1287, 0.3544], ["C", "2i", 0.1834, 0.3931, 0.3789], ["C", "2i", 0.2039, 0.9469, 0.8998], ["C", "2i", 0.2342, 0.7803, 0.9968], ["C", "2i", 0.2567, 0.2245, 0.383], ["C", "2i", 0.3531, 0.0287, 0.8321], ["C", "2i", 0.4379, 0.2271, 0.0428], ["C", "2i", 0.413, 0.6923, 0.0258], ["C", "2i", 0.4683, 0.0583, 0.1378], ["H", "2i", 0.06, 0.4087, 0.6497], ["H", "2i", 0.1262, 0.8811, 0.6949], ["H", "2i", 0.064, 0.015, 0.8775], ["H", "2i", 0.1182, 0.7177, 0.0517], ["H", "2i", 0.2703, 0.4702, 0.3981], ["H", "2i", 0.334, 0.1605, 0.759], ["H", "2i", 0.3985, 0.1689, 0.4076], ["H", "2i", 0.4379, 0.5629, 0.1017], ["O", "2i", 0.0999, 0.8261, 0.3552], ["O", "2i", 0.317, 0.9722, 0.19], ["O", "2i", 0.3761, 0.4444, 0.6685], ["O", "2i", 0.3869, 0.654, 0.7377], ["O", "2i", 0.3958, 0.8497, 0.4294], ["N", "2i", 0.3045, 0.5746, 0.6946], ["S", "2i", 0.2427, 0.9235, 0.3454], ["Cl", "2i", 0.2135, 0.3343, 0.0084]], "relaxed_in": "r²SCAN+rVV10", "starting_structure": "a measured one from the Crystallography Open Database"}, "ground_state": {"method": "r²SCAN+rVV10", "program": "dft", "energy_above_hull_meV_per_atom": 401, "magnetic_order": "none"}, "notes_on_the_results": {"notes": ["Electrons, whose edge lies at Γ: 1.96 mₑ along a, 97 at 11° from the normal to the ab plane and 360 at 16° from b, with a harmonic mean of 5.73. Their density-of-states mass, with all bands and valleys, is 7.96 mₑ. At the edge's own wavevector, the next band lies 0.14 eV higher. Among the states within 0.1 eV of the edge, that vertical distance falls to about 0.07 eV.", "Holes, whose edge lies at Γ: 4.44 mₑ at 13° from b, 7.75 at 14° from the normal to the bc plane and 140 normal to the ab plane, with a harmonic mean of 8.31. Their density-of-states mass, with all bands and valleys, is 6.09 mₑ. At the edge's own wavevector, the next band lies 0.43 eV lower. Among the states within 0.1 eV of the edge, that vertical distance falls to about 0.24 eV."], "on_the_method": {"known_error": "We have no test on crystals of molecules or on bands as narrow as its electrons' and holes', whose masses depend strongly on the functional, and whose real carriers often hop as small polarons."}}, "run_times": {"this_property": ["r²SCAN+rVV10 single point with band energies, 4 runs (56 atoms, 18 k-points): from 15 s (bands at 51 k-points) to 1.9 min (bands at 320 k-points) on 16 vCPUs, summing to 4.6 min.", "BoltzTraP2, band interpolation and Boltzmann transport (56 atoms, 5 bands, 315 irreducible k-points): 3 s on 4 vCPUs (Intel Xeon).", "Together these used 74 vCPU-minutes."]}}